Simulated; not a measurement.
{"step": "N2H4* + CH3O* → CH3OH* + NH2NH*", "face": "HfN(100)", "about": "Part of a network of reactions for the thermal atomic layer deposition of HfN on itself. The slab was cut from the crystal at rev-vdW-DF2's lattice (a = 4.529 Å), and is 6.9 Å thick, with its lowest 50% of atoms held and Hf and N outermost. In rev-vdW-DF2 it had the lowest surface energy of 6 endings with the film's own formula, of 6 low-index faces that aren't polar, each in its smallest cell. In rev-vdW-DF2's tests of this slab with Cl, CO and an adatom, a finer k-mesh than the energies' moved an energy of adsorption by up to 0.02 eV (1.1%), a wider cell (where the site was the same) by 0.01 eV (0.6%), and more held layers by 0.07 eV (3.0%), where the percentages are of those energies' mean size. Its low work function can bring the program's warning of density in the vacuum, but 7.5 Å more vacuum moved the energies of NH₃, NH₂ and Br by at most 0.001 eV (0.1% of their binding). Vibrations are taken on a rigid slab, so by the reduced mass the stretch of a bond to one of its N, other than H's, can be a quarter or more too low.", "method": "Plane-wave PAW DFT in our DFT code. rev-vdW-DF2 made the structures and vibrations, from starts that learned potentials proposed, and r²SCAN+rVV10, optB88-vdW and RPBE are single points on those structures. optB88-vdW is close kin to rev-vdW-DF2, so their agreement shows little, and RPBE has no dispersion, so it binds large fragments too weakly. A star marks what is adsorbed. Each fragment is alone in its cell on a clean face, where a film that grows is crowded and rough. Energies are electronic, with no zero-point energy unless they say so. The slab is Hf40N40, with its lowest 40 atoms held, in a cell of 1.03 nm² by 25 Å, with a dipole correction. Its k-mesh is 2×2 shifted for structures and 3×3 for energies, which are extrapolated from a Gaussian smearing of 0.2 eV. Each energy had a search for lower electronic states. rev-vdW-DF2's also tested for a magnet, and the other methods have spin only where it found one. Wavenumbers are with the slab held still, so by the reduced mass the stretch of a bond to one of its atoms is too low, by up to about half where that atom is much the lighter. Reactants and products are each at their lowest found, and apart, from runs that aren't among those timed here. Atoms count as bonded within 1.22 times the sum of their covalent radii plus 0.1 Å, and hollows of different stacking aren't told apart.", "search": "The learned potential PET-MAD began 18 scans and 40 guesses with the bonds half made, and refined the lowest, which it also tried at 24 other places. Another learned potential climbed from 32 copies of the lowest tops. DFT tried 3 of the lowest paths, and a lower one may exist. Moves between sites and conformers are taken to be faster than the step. One calculator jumped between all these structures, which is the likely cause of any warning on its trajectory's energy.", "known_errors": ["Against 15 barriers of small molecules on Ru, Rh, Ir and NiAl, derived from measurements (three are those of functionals that match molecular beams, one of them RPBE), the mean absolute error was 0.41 eV (46% of the mean size) in rev-vdW-DF2, 0.50 (55%) in r²SCAN+rVV10, 0.35 (39%) in optB88-vdW and 0.16 (18%) in RPBE. On average rev-vdW-DF2 put the 7 from the gas 0.56 eV (77%) too low, the 5 splittings on the surface 0.29 eV (31%) too low and the 3 recombinations 0.28 eV (22%) too high. In rev-vdW-DF2, 29 differences between them of over 0.2 eV (0.87 on average) were 58% off, and 86% had the right sign. So rev-vdW-DF2 missed our pass mark (0.2 eV and 25%, with differences under 50% off and 85% right in sign). RPBE met it. Trends between faces are barely tested. No measured case had a halogen, a precursor or a large ligand, or was on Mo or a silicide.", "A random 162 steps were searched again on PET-MAD alone, about three times as hard and from another seed. In rev-vdW-DF2 its top was over 0.1 eV lower (about 14% of a typical barrier) in 24, and that much higher in 11. Only 10 of the lower ones were converged saddles that lead to the products, and those were at most 0.5 eV lower.", "As a test of the program alone, VASP made r²SCAN+rVV10 single points on the same structures for 1099 steps of smaller fragments without spin. Its barriers differed from our DFT code's by a mean 0.004 eV (0.6% of their mean size), and by at most 0.03."], "outcome": "The top is a saddle that was converged on DFT's forces, with a negative curvature along its mode. DFT relaxations from its two sides gave the structures before and after it. Those could stop at 0.05 eV/Å, so either may be a shelf and no true minimum.", "top_above_the_reactants_eV": {"rev-vdW-DF2": 0.67, "r²SCAN+rVV10": 0.7, "optB88-vdW": 0.66, "RPBE": 0.73, "range": "0.07 eV, 10% of their mean size (0.04 eV without RPBE)"}, "reaction_energy_eV": {"rev-vdW-DF2": 0.67, "r²SCAN+rVV10": 0.69, "optB88-vdW": 0.67, "RPBE": 0.69, "range": "0.02 eV, 3% of their mean size (0.02 eV without RPBE)", "signs": "agree"}, "rates": {"about": "By transition-state theory, at kT/h over the highest in free energy of the top and the two sides, with no tunnelling, diffusion or count of equivalent paths. Where two fragments meet, a constant is per site, and is to be multiplied by both coverages. The adsorbate's atoms vibrate harmonically on a rigid slab, with imaginary modes and those under 50 cm⁻¹ raised to that, which understates the entropy of what is loosely bound.", "°C": [200, 300, 400], "forward": {"rev-vdW-DF2_zero_point_change_to_the_top_eV": -0.04, "rev-vdW-DF2_prefactor_over_the_top_at_300_°C_per_s": "1.1e+12", "log10_rate_constant_per_s": {"rev-vdW-DF2": [5.3, 6.5, 7.4], "r²SCAN+rVV10": [5.0, 6.3, 7.2], "optB88-vdW": [5.4, 6.6, 7.4], "RPBE": [4.7, 6.0, 7.0], "range": [0.7, 0.6, 0.4], "range_without_RPBE": [0.4, 0.3, 0.2]}}, "backward": {"rev-vdW-DF2_zero_point_change_to_the_top_eV": -0.01, "rev-vdW-DF2_prefactor_over_the_top_at_300_°C_per_s": "1.5e+12", "log10_rate_constant_per_s": {"rev-vdW-DF2": [12.2, 12.2, 12.2], "r²SCAN+rVV10": [12.2, 12.2, 12.2], "optB88-vdW": [12.4, 12.4, 12.3], "RPBE": [11.9, 11.9, 12.0], "range": [0.5, 0.5, 0.3], "range_without_RPBE": [0.2, 0.2, 0.1]}}}, "in_rev-vdW-DF2": {"apart": {"N2H4*": "N to 1 Hf (×2)", "CH3O*": "O to 1 Hf", "CH3OH*": "O to 1 Hf", "NH2NH*": "N to 1 Hf (×2)"}, "along_the_path": {"before": {"eV_against_the_top_on_the_structures_mesh": -1.02, "parting_N1–H3_Å": 1.03, "forming_H3–O11_Å": 3.8, "bonded": "N to 1 Hf (×2); O to 1 Hf"}, "top": {"eV_against_the_top_on_the_structures_mesh": 0.0, "parting_N1–H3_Å": 3.35, "forming_H3–O11_Å": 0.98, "bonded": "N to 1 Hf (×2); O to 1 Hf"}, "after": {"eV_against_the_top_on_the_structures_mesh": -0.04, "parting_N1–H3_Å": 4.44, "forming_H3–O11_Å": 0.98, "bonded": "N to 1 Hf (×2); O to 1 Hf"}}, "at_the_top": {"bonds_to_the_slab_Å": {"N1–Hf(s)": [2.16], "N4–Hf(s)": [2.43], "O11–Hf(s)": [2.38]}, "own_bonds_Å": {"N1–N4": 1.46, "C7–O11": 1.45}, "bader_charge_e": -0.75, "bader_charges_e": {"N1": -0.88, "N4": -0.75, "C7": 0.45, "O11": -1.11}, "work_function_eV": {"clean": 2.87, "with_it": 2.29}, "d_band_centre_of_the_bonded_atoms_when_clean_eV": 1.44, "largest_move_of_a_slab_atom_Å": 0.22, "wavenumbers_cm-1": "61i 61 82 139 149 162 180 185 250 289 330 458 507 552 897 968 1040 1094 1130 1200 1302 1340 1409 1424 1441 1558 2912 2992 3043 3234 3300 3373 3375", "structure_Å": "N1 0.00 0.00 2.10; H2 -0.27 0.34 3.03; H3 3.34 -0.13 2.35; N4 0.38 -1.40 2.19; H5 1.23 -1.51 2.76; H6 -0.37 -1.95 2.64; C7 4.70 -1.36 3.15; H8 4.97 -2.41 3.00; H9 4.39 -1.19 4.19; H10 5.57 -0.72 2.90; O11 3.59 -1.08 2.26; Hf(s) -0.29 0.71 0.08; Hf(s) 0.71 -2.30 -0.05; Hf(s) 3.77 -1.32 -0.09"}}, "notes_on_the_results": {"doubts": ["The minimum just before the top, with the reactants side by side, lies 0.33 eV below them apart, so the barrier from there is that much higher."]}, "run_times": ["a search for a fragment's poses with the learned potential PET-MAD (86 atoms): 114 s on 16 vCPUs (Intel Xeon).", "a search for a step's saddles with the learned potential PET-MAD (91 atoms): 1,778 s on 16 vCPUs (Intel Xeon).", "rev-vdW-DF2 search for a saddle and its ends in our DFT code, with the learned potential PET-MAD choosing the steps, 2 runs (91 atoms): 138 to 6,870 s each on 16 vCPUs (Intel Xeon).", "rev-vdW-DF2 relaxation of a slab in our DFT code (80 atoms): 41 s on 16 vCPUs (AMD EPYC).", "rev-vdW-DF2 single point on a slab in our DFT code, with a search for lower electronic states, 3 runs (80 to 91 atoms): 50 to 1,152 s each on 16 vCPUs (AMD EPYC, Intel Xeon).", "r²SCAN+rVV10 single point on a slab in our DFT code, with a search for lower electronic states, 2 runs (80 to 91 atoms): 185 to 273 s each on 16 vCPUs (AMD EPYC).", "optB88-vdW single point on a slab in our DFT code, with a search for lower electronic states, 2 runs (80 to 91 atoms): 68 to 93 s each on 16 vCPUs (AMD EPYC, Intel Xeon).", "RPBE single point on a slab in our DFT code, with a search for lower electronic states, 2 runs (80 to 91 atoms): 60 to 66 s each on 16 vCPUs (AMD EPYC).", "searches for saddles and their ends with a learned potential, and not DFT (91 atoms): 18 s on one shared H100.", "rev-vdW-DF2 force constants of an adsorbate by finite differences in our DFT code, 2 runs (91 atoms): 491 to 1,936 s each on 16 vCPUs (AMD EPYC, Intel Xeon)."]}